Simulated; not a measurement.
{"formula": "LaOF", "space_group": "R-3m", "property": "core-level binding energy in X-ray photoemission", "of": {"line": "O 1s"}, "method": {"name": "HSE06 without the valence electrons' spin–orbit coupling, with a core electron taken out of one atom in a supercell of 72 atoms, and the valence electrons relaxed (ΔSCF)", "program": "dft", "known_error": "In our tests without moments, this calculation in HSE06 missed 25 measured lines of B to Ti by 0.45 eV on average, mostly on the low side."}, "notes": ["The hole leaves the supercell charged. The DFT code adds 0.58 eV for its periodic images, with the electrons' permittivity of 3.2 to 3.5 that it gives in r²SCAN.", "Counted from the valence band's top, an energy tells as much of that top as of the atom's charge, and a spectrum that is counted from the Fermi level would lie higher.", "The energies are the calculation's own, with no measured line to set their scale. In the supercell, the DFT code's search for a lower state of the electrons was off. Satellites, vibrations and surfaces are left out.", "The remaining notes are on the crystal's structure and ground state.", "The gap in r²SCAN is typically 20 to 30% too narrow, by our tests."], "structure": {"cell": {"a": 4.049, "c": 20.224}, "sites": [["La", "6c", 0, 0, 0.2419], ["O", "6c", 0, 0, 0.1228], ["F", "6c", 0, 0, 0.3706]], "relaxed_in": "r²SCAN", "starting_structure": "a calculated one from the Materials Project"}, "values": {"binding_energy_from_the_valence_band_top_eV": 525.89, "counted_from": "the valence band's top"}, "ground_state": {"method": "r²SCAN", "program": "dft", "energy_above_hull_meV_per_atom": 0, "magnetic_order": "none"}, "notes_on_the_results": {"notes": ["The same calculation in plain r²SCAN gives 527.27 eV. Part of that difference is the core's own, and alike in all of the element's crystals."]}, "run_times": {"this_property": ["HSE06 single point (6 atoms, 96 k-points): 14 s on 16 vCPUs (AMD EPYC).", "r²SCAN DFPT permittivity and Born charges with their ground state (6 atoms, 108 k-points, further k-points of its own for the field's response): 13 s on 4 vCPUs (AMD EPYC).", "pydefect, image-charge correction: 1 s on 4 vCPUs (Intel Xeon).", "HSE06 ΔSCF core-level binding energy from a ground state and a spin-polarised core-hole run (72 atoms, 8 k-points): 38 min on 32 vCPUs (AMD EPYC).", "r²SCAN single point (6 atoms, 96 k-points): 7 s on 4 vCPUs (AMD EPYC).", "r²SCAN ΔSCF core-level binding energy from a ground state and a spin-polarised core-hole run (72 atoms, 8 k-points): 2.9 min on 16 vCPUs (AMD EPYC).", "Together these used 21 vCPU-hours."]}}